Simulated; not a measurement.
{"formula": "Rb2Li2P2S6", "space_group": "C2/m", "property": "electric field gradients and quadrupole couplings", "method": {"name": "r²SCAN+rVV10", "program": "dft", "known_error": "In our tests on 74 crystals, 83 quadrupole couplings of various elements lay typically 10% from the measured ones, and within 25% four times in five, though small ones can be far off."}, "notes": ["The gradients are for atoms at rest. Vzz is the tensor's principal value of largest size. A coupling is the size of eQVzz/h, for the isotope's tabulated quadrupole moment Q (Stone, IAEA, INDC(NDS)-0833, 2021). A site's number counts its element's sites in the structure's order.", "The remaining notes are on the crystal's structure and ground state.", "The gap in r²SCAN+rVV10 is typically 20 to 30% too narrow, by our tests."], "caution": "Some of these results are doubtful; see the notes after them.", "values": {"sites": {"Rb": {"Vzz_1e21_V_per_m2": 3.5, "asymmetry": 0.14, "isotope": "87Rb", "quadrupole_coupling_size_MHz": 11.3, "highest_NQR_line_MHz": 5.67}, "Li": {"Vzz_1e21_V_per_m2": 0.187, "asymmetry": 0.97, "Vzz_axis": "along b", "isotope": "7Li", "quadrupole_coupling_size_MHz": 0.181, "highest_NQR_line_MHz": 0.104}, "P": {"Vzz_1e21_V_per_m2": 1.0, "asymmetry": 0.02}, "S1": {"Vzz_1e21_V_per_m2": 18.1, "asymmetry": 0.29, "isotope": "33S", "quadrupole_coupling_size_MHz": 30.3, "highest_NQR_line_MHz": 15.4}, "S2": {"Vzz_1e21_V_per_m2": 19.0, "asymmetry": 0.17, "isotope": "33S", "quadrupole_coupling_size_MHz": 31.9, "highest_NQR_line_MHz": 16.1}}}, "structure": {"cell": {"a": 12.154, "b": 7.016, "c": 7.166, "beta": 99.89}, "sites": [["Rb", "4i", 0.1651, 0, 0.7184], ["Li", "4g", 0, 0.304, 0], ["P", "4i", 0.4821, 0, 0.65], ["S", "4i", 0.3704, 0, 0.1647], ["S", "8j", 0.1007, 0.2547, 0.3184]], "relaxed_in": "r²SCAN+rVV10", "starting_structure": "a calculated one from the Alexandria database"}, "ground_state": {"method": "r²SCAN+rVV10", "program": "dft", "energy_above_hull_meV_per_atom": 47, "magnetic_order": "none"}, "notes_on_the_results": {"notes": ["Where the asymmetry is near 1, Vzz's sign and axis say little."]}, "run_times": {"this_property": ["r²SCAN+rVV10 single point with electric field gradients (12 atoms, 144 k-points): 6 s on 16 vCPUs (Intel Xeon)."]}}